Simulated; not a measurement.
{"formula": "KNaIrBr6", "space_group": "P312", "property": "magnetic ordering temperature, exchange couplings and magnons", "method": {"name": "r²SCAN linear response, with a classical Monte Carlo", "program": "The DFT code and UppASD 6.0.2"}, "notes": ["These values belong to the calculated collinear order, which may well not be the real one, and another order would have others.", "The spins are turned slightly, with all the electrons free to relax, and the energy is mapped on E = −Σ J e·e over pairs of unit vectors, so a positive J favours parallel spins.", "The Curie–Weiss temperature is much rougher than an ordering temperature, and can have the wrong sign where couplings compete.", "A coupling's neighbours are the number of such pairs that an atom of its first site has, on average.", "The values leave out spin–orbit coupling.", "The remaining notes are on the crystal's structure and ground state.", "Without a U, r²SCAN+rVV10 can turn an insulating oxide or halide with moments into a metal.", "The magnetic orders were compared without spin–orbit coupling, which is strong on Ir, and can change which is lowest.", "r²SCAN+rVV10 can give a metal moments that are too large, or that the real one lacks, and can choose the wrong order."], "caution": "Some of these results are doubtful; see the notes after them.", "values": {"curie_temperature_K": 69, "mean_field_temperature_K": 100, "curie_weiss_temperature_K": 100, "model_keeps_the_order": true, "magnon_bandwidth_meV": 97, "spin_wave_stiffness_meV_Å2": 336, "exchange_stiffness_pJ_per_m": 0.47, "mean_spins_with_what_they_induce_μB": {"Ir": 1.0}, "chief_couplings": [{"pair": "Ir–Ir", "distance_Å": 6.49, "neighbours": 2, "J_meV": 6.9}, {"pair": "Ir–Ir", "distance_Å": 7.13, "neighbours": 6, "J_meV": 2.42}, {"pair": "Ir–Ir", "distance_Å": 9.64, "neighbours": 12, "J_meV": -0.13}]}, "structure": {"cell": {"a": 7.13, "c": 6.494}, "sites": [["K", "1a", 0, 0, 0], ["Na", "1d", "1/3", "2/3", 0.5], ["Ir", "1f", "2/3", "1/3", 0.5], ["Br", "6l", 0.3894, 0.0445, 0.7214]], "relaxed_in": "r²SCAN+rVV10", "starting_structure": "a calculated one from the Alexandria database"}, "ground_state": {"method": "r²SCAN+rVV10", "program": "dft", "energy_above_hull_meV_per_atom": 90, "magnetic_order": "ferromagnetic", "kind_of_order_is_decided_in_this_method": false}, "notes_on_the_results": {"notes": ["An oxide or a halide without a gap is often a false metal, whose couplings can be far from the real crystal's.", "In this calculation it is a metal.", "All of one atom's couplings add up to: Ir +25.9 meV. The model fades them out between 12 and 24 Å, and each sum is of the faded ones, though the chief couplings are given whole.", "In the model this order is stable against every small turn, so no spiral, canting or other order lies lower.", "Moments this small change their size as they turn, which the model leaves out, so the temperatures may be wrong by a factor of two or more.", "The magnons are from linear spin-wave theory without anisotropy. Their stiffness is the geometric mean of three principal values that run from 300 to 410 meV Å². The higher magnons would be broadened by the electrons' spin flips. The model holds these small moments at a fixed size, so its magnons may be far off.", "The response is on a k-mesh of 392 points, with a smearing of 0.1 eV.", "A metal's distant couplings converge slowly. In our test on 142 metals of up to 16 atoms, by the force theorem, a k-mesh 1.5 times as fine, with the couplings faded out by 36 Å, changed the mean-field temperature by a median 1%. It changed those stiffnesses and magnon speeds that we would give as values by a median 3%, and one in ten by over 14%, and it reversed the order's stability against small turns in 9 of the metals.", "The remaining notes are on the crystal's structure and ground state.", "The gap with spin–orbit coupling isn't given, since it didn't pass our checks.", "The magnetic order is undecided, since the lowest states are too close to rank with confidence.", "The Ir ions lie on a symmetry axis and, by a rough count from the net moment, may have their d level partly filled. Uniform strains that split it led to no clearly lower state, but no run started from a Jahn–Teller distortion that alternates from ion to ion. So r²SCAN+rVV10 could have missed a gap that needs such a distortion, or an order of the orbitals or charges."]}, "run_times": {"this_property": ["r²SCAN single point (9 atoms, 80 k-points, spin-polarised, light settings): 13 s on 4 vCPUs (Intel Xeon).", "r²SCAN single point with exchange couplings (9 atoms, 392 k-points, spin-polarised): 6.4 min on 8 vCPUs (Intel Xeon).", "UppASD, classical Heisenberg Monte Carlo temperature scan with the model's ground state and spin waves (1 spin and 99 couplings per cell, supercells of some thousands of spins): 2.8 min on 2 vCPUs (AMD EPYC).", "Together these used 58 vCPU-minutes."]}}